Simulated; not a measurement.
{"formula": "Ba2MgBiSb", "space_group": "Cmc2_1", "property": "point defect", "of": {"defect": "Sb on Bi's site"}, "method": {"name": "r²SCAN+rVV10 supercell at one k-point, searched from several starting structures in PBEsol, corrected for its size, and set against HSE06's band edges", "program": "VASP 6.6.1, with our DFT code for the band edges and the permittivity, and pydefect 0.10.1 for the correction"}, "notes": ["Charges from +2 to −2 were calculated, in a supercell of 50 atoms whose images lie 12.8 Å apart. There, at one mean-value k-point, away from Γ, VASP relaxed 15 defect structures with PBEsol, and then, with r²SCAN+rVV10, the best at each charge that the defect held. A relaxation stops, often at its first step in the second functional, once it is predicted to gain under 4 meV more in the first or 8 meV in the second, and that gain is counted. One that runs out of steps may have up to 50 meV left. The size correction (after Kumagai and Oba) uses a static permittivity of 15.3 to 15.9 by axis.", "An electron that might trap itself beside it wasn't sought. Only the nearest neighbours are listed, so longer bonds may be left out.", "The remaining notes are on the crystal's structure and ground state.", "The ground state's two gaps alone don't show whether spin–orbit coupling has inverted the bands.", "Without spin–orbit coupling, the gap in r²SCAN+rVV10 of a compound of Pb, Bi or Po can be far wider than the real one, as it is in PbTe and Bi₂Te₃.", "With spin–orbit coupling a gap in r²SCAN+rVV10 is usually too narrow, unless the bands are inverted, so it needn't be nearer the real one than the gap without."], "caution": "Some of these results are doubtful; see the notes after them.", "values": {"host_band_gap_eV": 1.19, "stable_charges": [0], "transition_levels": [], "formation_energy_with_fermi_level_at_valence_band_top_eV": {"0": -0.2}, "formation_energy_with_fermi_level_in_mid_gap_eV": -0.2}, "structure": {"cell": {"a": 4.957, "b": 18.597, "c": 8.423}, "sites": [["Ba", "4a", 0, 0.033, 0], ["Ba", "4a", 0, 0.2022, 0.3171], ["Mg", "4a", 0, 0.4085, 0.145], ["Bi", "4a", 0, 0.1693, 0.7258], ["Sb", "4a", 0, 0.44, 0.7946]], "relaxed_in": "r²SCAN+rVV10", "starting_structure": "a calculated one from the Open Quantum Materials Database"}, "ground_state": {"method": "r²SCAN+rVV10", "program": "our DFT code", "energy_above_hull_meV_per_atom": 5, "magnetic_order": "none"}, "notes_on_the_results": {"notes": ["Its formation energy is below zero at every Fermi level, so either the crystal takes up this defect in bulk, or a competing phase that would limit it isn't listed.", "Aligned by the mean electrostatic potential, HSE06's valence-band top lies 0.17 eV below r²SCAN+rVV10's, and its conduction-band bottom 0.10 eV above r²SCAN+rVV10's, whose gap is 0.92 eV with the supercell's settings. These values leave out spin–orbit coupling, which narrows the ground state's gap by 0.30 eV. Unless it is said below, a deep level stays put while those edges move, so its depth changes by that edge's shift.", "The defect is neutral at every Fermi level, with no level in the gap.", "At a charge of 0, it has 2 Mg at 2.89 Å and 4 Ba at 3.39 to 3.52 Å, where Bi had 2 Mg at 2.95 Å and 4 Ba at 3.43 to 3.53 Å.", "These energies put the crystal 5 meV per atom above its competing phases of other formulas, which is within the functional's error, so it is taken as level with them, which narrows the chemical potentials' range or fixes them.", "Another form of this crystal is 1 meV per atom lower, so this one may be unstable to a distortion that this supercell can't hold."], "on_the_method": {"known_error": "This sort of defect wasn't checked systematically, but donors' levels deeper than 0.1 eV were 0.4 eV from measured ones on average, and anion vacancies' 0.6 eV; formation energies were 0.5 eV off for Schottky and Frenkel pairs, nearly all in halides, and a like calculation of neutral oxygen vacancies was 0.8 eV off."}}, "run_times": {"this_property": ["Our DFT code, r²SCAN single point, 2 runs (10 atoms): 15 s (24 k-points) and 37 s (144 k-points) on 4 vCPUs (AMD EPYC).", "Our DFT code, r²SCAN single point with band energies, 2 runs (10 atoms, 24 k-points): 18 s (bands at 9 k-points) and 37 s (bands at 47 k-points) on 4 vCPUs (AMD EPYC).", "Our DFT code, HSE06 single point with band energies (10 atoms, 48 k-points, bands at 2 k-points): 1.8 min on 32 vCPUs (AMD EPYC).", "Our DFT code, r²SCAN single point with band energies (10 atoms, 48 k-points, bands at 4 k-points): 18 s on 4 vCPUs (AMD EPYC).", "Our DFT code, r²SCAN DFPT Γ-point phonons, permittivity and Born charges with their ground state (10 atoms, 60 k-points, 225-point k-mesh for the density and further k-points of its own for the field's response): 2.5 min on 16 vCPUs (AMD EPYC).", "pydefect, finite-size charge corrections, 12 runs: 1 to 2 s each on 4 vCPUs (AMD EPYC), summing to 23 s.", "Its runs, timed or not, include those on the perfect crystal, and any on an element, but not those behind its hull of competing phases."]}}